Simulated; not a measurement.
{"formula": "Ca2PuBr6", "space_group": "R-3", "property": "refractive index and optical absorption", "method": {"name": "r²SCAN+rVV10 by independent particles, moved to HSE06's gap, without excitons, local fields, phonons or spin–orbit coupling", "program": "dft", "known_error": "In our test on PbTe, whose gap spin–orbit coupling nearly closes, this method falsely made it a solar cell of 28% efficiency."}, "notes": ["Spin–orbit coupling, which is left out, splits a partly filled f shell, and may change the gap and this spectrum markedly.", "The onsets share the error of HSE06's gap. We have no test on such magnets, and in our tests on four magnetic dioxides of actinides HSE06 missed the measured gap by 0.3 eV on average.", "Coordinates of k are in the reciprocal axes of the conventional cell.", "The remaining notes are on the crystal's structure and ground state.", "A partly filled 5f shell has several states in r²SCAN, and a calculation can end in one that is up to 0.1 eV per atom above the lowest, with another gap and another ranking of the magnetic orders. In our tests, r²SCAN put plutonium's dihalides, Pu₂Cl₅ and Pu₂Br₅ 50 to 150 meV per atom below mixtures of the metal and the trihalide. That is doubtful, since a study of the phase diagram of Pu and PuCl₃ found no lower chloride (Los Alamos report LADC-5728).", "r²SCAN puts the filled 5f levels of plutonium too high and the empty ones too low, so the real gap may be much wider than r²SCAN's, as it was by 1.5 to 2 eV in our tests of three dioxides.", "The ground state's two gaps alone don't show whether spin–orbit coupling has inverted the bands.", "With spin–orbit coupling a gap in r²SCAN+rVV10 is usually too narrow, unless the bands are inverted, so it needn't be nearer the real one than the gap without.", "r²SCAN+rVV10 can choose the wrong magnetic order, or give one to a crystal that really has none."], "caution": "Some of these results are doubtful; see the notes after them.", "structure": {"cell": {"a": 7.125, "c": 21.692}, "sites": [["Ca", "6c", 0, 0, 0.1778], ["Pu", "3a", 0, 0, 0], ["Br", "18f", -0.0106, 0.3129, 0.9089]], "relaxed_in": "r²SCAN+rVV10", "starting_structure": "a calculated one from the Alexandria database"}, "values": {"refractive_index_at_long_wavelengths": 1.86, "electronic_permittivity": 3.47, "refractive_index_at_589_nm": 1.66, "refractive_index_at_589_nm_by_polarisation": {"across c": 1.77, "along c": 1.41}, "birefringence_at_long_wavelengths": 0.145, "birefringence_at_589_nm": 0.439, "abbe_number": null, "onset_of_direct_absorption_at_1_per_μm_eV": 1.75, "onset_above_band_gap_eV": 0.02, "onset_of_direct_absorption_at_10_per_μm_eV": 1.78, "direct_absorption_at_589_nm_per_μm": 1.8, "efficiency_of_an_ideal_solar_cell_0.5_μm_thick_by_direct_absorption_percent": 25.3}, "ground_state": {"method": "r²SCAN+rVV10", "program": "dft", "energy_above_hull_meV_per_atom": 77, "magnetic_order": "ferromagnetic", "kind_of_order_is_decided_in_this_method": false}, "notes_on_the_results": {"notes": ["Spin–orbit coupling takes much of r²SCAN+rVV10's gap, so this spectrum, which lacks it, may be far from the real one.", "Every transition is moved up by 1.26 eV, which makes the least direct gap 1.75 eV, as in HSE06. The band gap in HSE06 is 1.73 eV, and without phonons nothing is absorbed between the two.", "The transition across r²SCAN+rVV10's least direct gap, at a point near k = (0.57, −0.24, 0.4), is weak: its Kane energy 2|p|²/m is 0.02 eV, as a mean over polarisations (0.01 across c and 0.04 along c). That is summed over the 2 transitions within about 0.03 eV of the lowest. No transition at that point up to 3.0 eV higher has a mean Kane energy of 1 eV. But absorption is strong just above that gap, so the transition across the least direct gap doesn't describe the edge.", "Up to 9 eV, the mean ε₂, smoothed by 0.1 eV, has peaks of 2.1 at 1.9 eV, 1.0 at 2.6 eV and 0.92 at 3.3 eV.", "Light of 589 nm lies above the direct gap, so the index there is the real part of a complex one, which we haven't tested and which can change fast with the wavelength. The mean index rises by 0.0281 from 656 to 486 nm, for an Abbe number of 23.6, which doesn't count, since the crystal absorbs at or near those wavelengths.", "Sunlight (AM1.5G) offers 21.8 mA/cm² above the band gap of 1.73 eV, of which a film 500 nm thick on a mirror, with no reflection at its front, absorbs 19.3. With only the radiative loss of a perfect absorber with that gap, a film's efficiency would be 25.3%. That is as uncertain as the absorption near the edge.", "The shift exceeds the gap that it corrects, so the strength of the absorption near the edge is uncertain. Where that absorption is strong, the index is uncertain too, even at long wavelengths. In a magnet one shift for all transitions is crude, and those within an ion's own shell, which colour many such crystals, are missing. Its magnetic order, with its orbitals, has less symmetry than the given structure, and so adds to any difference between polarisations. Domains, or warmth, would average that part out. With Pu, spin–orbit coupling could lower the edge by anything from almost nothing to about 1.2 eV, and no value from this spectrum is corrected for that. If p, d or f levels of Pu form a band edge, spin–orbit coupling mixes them, which can brighten a weak or forbidden transition, though not one that parity forbids. r²SCAN+rVV10 misplaces the f levels of Pu, so the transitions from or to them are unreliable.", "The order of its spins splits polarisations that the given structure makes alike, so the spread of the onsets is unsure, and the birefringence may owe something to that order.", "The remaining notes are on the crystal's structure and ground state.", "The ground state's moments on plutonium are the spins alone, without the orbital moments that spin–orbit coupling brings. The real moments on plutonium, and their order, may be quite different, or they may vanish.", "A distortion to a lower symmetry strains the crystal by up to 0.5% and shifts atoms by up to 0.03 Å, which is averaged out in the structure that is given."]}, "run_times": {"this_property": ["HSE06 single point with band energies, 2 runs (9 atoms, 3×3×3 k-mesh, bands at 11 k-points, spin-polarised): 14 to 23 min each on 16 vCPUs (Intel Xeon).", "PBEsol+U single point, 2 runs (9 atoms, 8 k-points, spin-polarised): 9 to 15 s each on 4 vCPUs (Intel Xeon).", "PBEsol+U search for the lowest filling of the orbitals (9 atoms, 8 k-points, spin-polarised, light settings): 23 s on 4 vCPUs (Intel Xeon).", "r²SCAN+rVV10 single point with independent-particle optics, 2 runs (9 atoms, 168 k-points, spin-polarised): 11 min (1 k-point for the optics, 35 empty bands) and 13 min (77 empty bands, k·p interpolation between the k-points) on 16 vCPUs (Intel Xeon).", "Together these used 16 vCPU-hours."]}}